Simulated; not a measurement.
{"material": "I4₁md NbAs(001) on I4₁/amd Mo₂N(001)", "family": "joints between two conductors", "design": {"substrate": "Mo2N", "film": "NbAs", "fit": 1}, "method": "One abrupt interface between two stoichiometric slabs in vacuum, at 0 K, with the film strained to the substrate. Indices are on the axes of each space group's standard setting. Each crystal was relaxed beforehand in r²SCAN+rVV10 in VASP. The learned potential PET-MAD ranked its faces and endings, and with D3 chose the arrangement, and but for magnetic metals and some other magnets set the film's thinning and inner displacements and each slab's far face, which DFT holds as they are. On earlier builds of our DFT code (PAW, 480 eV, dipole correction), r²SCAN+rVV10 first relaxed up to 6 Å on each side of the interface, and the same atoms of each slab alone, for up to three pairs of endings. The reported pair is the one that then had the highest work of separation less the cost of its two cuts, which is the potential's less what the bare slabs gain in DFT. The (001) of NbAs is cut with its metal outermost. Wherever its bare slab's outer plane isn't yet wholly of As, the method starts that slab again with its outer bilayer slid and turned over, so that each Nb lies over an atom of As in the next bilayer, and each As over one of Nb. The film is then joined to the substrate again. PET-MAD, with D3, tries 48 placings of the two relaxed slabs as rigid bodies, and r²SCAN+rVV10 relaxes the best. That cell ends 0.19 J/m² above the first, so the first is reported. In the reported joined cell, NbAs's outer plane is still wholly of Nb. The other bare slab is the search's own, and may not be its lowest.", "check_against_measurements": {"summary": "The works were compared with published values for 30 pairs. The 6 pairs of solid elements, whose values rest on estimated surface energies, were 0.27 J/m² off (root mean square), but the 24 of a metal on a carbide, nitride or boride, mostly measured as liquid drops and then raised by 28% (the median by which the solid metals' calculated surface energies exceed their liquids' measured surface tensions), were 1.3 J/m² too high on average, and their differences hardly beat predicting none (1.15 against 1.26 J/m²). The work functions of 41 faces, nearly all of elements, were 0.31 eV off, and 0.11 eV too low on average. Works between other compounds, and the distance, are unchecked. About a fifth of the library was added after this comparison: most of its magnets, ordered alloys and semimetals, every crystal of over 24 atoms, and those with Pr, Nd or a noble gas.", "properties": {"work of separation": {"bar": "missed, with an error in a change of 1.18 J/m², against a bar of 0.45 and 1.44 for predicting no change", "least_change_taken_as_resolved": "1.45 J/m²"}, "contact potential": {"bar": "missed, with an error in a change of 0.41 eV, against a bar of 0.30 and 0.82 for predicting no change", "least_change_taken_as_resolved": "0.45 eV"}}}, "warnings": ["Nothing tests how far the two crystals would react in time, or whether this interface could be grown. Other faces, endings or oxygen contents can give very different values."], "caution": "Some of these results are doubtful; see the notes after them.", "substrate": {"formula": "Mo2N", "space_group": "I4_1/amd", "lattice_lengths_A": [4.255, 4.255, 7.913], "face": "(001)", "cells_in_the_ending": 1, "outer_planes_before_relaxing": "Mo₂N, Mo₂N at 2.1 Å", "on_the_relaxed_bare_face": "each element's outermost atom lies at a depth of 0.0 Å for N and 0.3 Å for Mo", "bare_work_function_eV": 3.76}, "film": {"formula": "NbAs", "space_group": "I4_1md", "lattice_lengths_A": [3.454, 3.454, 11.718], "face": "(001)", "cells_in_the_ending": 1, "outer_planes_before_relaxing": "Nb, As at 1.0 Å, Nb at 2.9 Å", "on_the_relaxed_bare_face": "each element's outermost atom lies at a depth of 0.0 Å for As and 1.1 Å for Nb", "note": "The lattice lengths are the unstrained crystal's, and the bare levels the strained film's.", "bare_work_function_eV": 4.44}, "fit": "8 cells of NbAs(001) on 5 of Mo₂N(001), with [110] along [120], in 90.5 Å² and 154 atoms; the film is strained by −2.6% and −2.6% in the plane and +2.9% along its normal", "values": {"work_of_separation_J_per_m2": 2.05, "shortest_distance_across_A": 2.24, "contact_potential_eV": 0.68}, "standard_errors": {}, "definitions": {"work_of_separation_J_per_m2": "The energy to part the interface into two relaxed slabs, with the film still strained.", "shortest_distance_across_A": "The shortest distance between an atom of the substrate and one of the film.", "contact_potential_eV": "The film's work function less the substrate's, on the bare faces that join."}, "search": ["the learned potential PET-MAD, with D3's dispersion, relaxed 32 placings, and has a work of separation of 4.37 J/m² for this one, against its own bare slabs", "Mo₂N ends, before relaxing and in one cell of its face, in Mo₂N, Mo₂N at 2.1 Å", "NbAs ends, before relaxing and in one cell of its face, in Nb, As at 1.0 Å, Nb at 2.9 Å"], "other_endings": [], "bonding": "shortest distance across 2.24 Å (Nb–N, the film's atom first); contacts within 1.17 times their covalent radii and 0.7 Å of both atoms' shortest: Nb–N 4.4 per nm² at 2.24–2.31 Å, Nb–Mo 17.7 per nm² at 2.63–3.32 Å, As–Mo 2.2 per nm² at 2.96–3.17 Å", "structure": {"cell_A": [[4.255, 8.51, 0.0], [-8.51, 4.255, 0.0], [0.0, 0.0, 35.84]], "symbols": "Mo N Mo Mo N Mo Mo N Mo Mo N Mo Mo N Mo Mo N Mo Mo N Mo Mo N Mo Mo N Mo Mo N Mo Mo N Mo Mo N Mo Mo N Mo Mo N Mo Mo N Mo Mo N Mo Mo N Mo Mo N Mo Mo N Mo Mo N Mo Mo N Mo Mo N Mo Mo N Mo Mo N Mo Mo N Mo Mo N Mo Mo N Mo Mo N Mo Mo N Mo Mo N Mo As Nb As Nb As Nb As Nb As Nb As Nb As Nb As Nb As Nb As Nb As Nb As Nb As Nb As Nb As Nb As Nb As Nb As Nb As Nb As Nb As Nb As Nb As Nb As Nb As Nb As Nb As Nb As Nb As Nb As Nb As Nb As Nb", "substrate_atoms": 90, "positions_from_the_learned_potential_A": [[-2.15, 6.51, 7.05], [-4.28, 6.31, 6.75], [-0.01, 8.48, 7.09], [-2.15, 4.26, 8.8], [-2.17, 6.36, 9.04], [-0.03, 6.33, 8.92], [-4.29, 4.28, 10.85], [-2.18, 4.26, 10.93], [-2.11, 6.39, 11.11], [-4.28, 6.38, 12.75], [-4.18, 4.26, 12.93], [-2.07, 8.51, 13.02], [-2.09, 6.35, 14.96], [-4.2, 6.39, 14.88], [0.11, 8.52, 15.03], [-2.04, 4.17, 16.76], [-2.12, 6.39, 17.15], [-0.12, 6.48, 16.82], [-2.15, 10.77, 7.05], [-4.28, 10.56, 6.75], [-4.27, 4.22, 7.09], [-2.15, 8.52, 8.8], [-2.17, 10.62, 9.04], [-0.03, 10.59, 8.92], [-4.29, 8.53, 10.85], [-2.18, 8.51, 10.93], [-2.11, 10.64, 11.11], [-4.25, 10.64, 12.69], [-4.18, 8.5, 12.93], [-6.33, 4.26, 13.02], [-2.08, 10.64, 14.74], [-4.21, 10.66, 14.72], [-4.17, 4.27, 15.04], [-2.09, 8.59, 16.75], [-2.09, 10.64, 16.8], [-4.22, 2.18, 16.78], [-6.41, 6.51, 7.05], [-0.03, 2.05, 6.75], [-4.27, 8.48, 7.09], [-6.41, 4.26, 8.8], [-6.42, 6.36, 9.04], [-4.28, 6.33, 8.92], [-0.03, 0.02, 10.85], [-6.43, 4.26, 10.93], [-6.37, 6.39, 11.11], [-0.02, 2.14, 12.72], [-8.44, 4.26, 12.92], [-6.33, 8.47, 13.01], [-6.33, 6.41, 14.96], [0.02, 2.14, 14.78], [-4.26, 8.5, 15.04], [-6.33, 4.18, 16.75], [-6.32, 6.38, 17.14], [-4.22, 6.39, 16.97], [2.1, 6.51, 7.05], [-0.03, 6.31, 6.75], [-4.27, 12.73, 7.09], [2.1, 4.26, 8.8], [2.09, 6.36, 9.04], [-4.28, 10.59, 8.92], [-0.03, 4.28, 10.85], [2.08, 4.26, 10.93], [2.14, 6.39, 11.11], [-0.02, 6.38, 12.72], [0.08, 4.26, 12.93], [2.18, 8.51, 13.02], [2.2, 6.47, 14.97], [0.08, 6.38, 14.78], [4.23, 8.51, 15.03], [2.14, 4.34, 16.76], [2.11, 6.36, 17.1], [-4.22, 10.59, 16.78], [-2.15, 2.26, 7.05], [-0.03, 10.56, 6.75], [-0.01, 4.22, 7.09], [2.1, 8.52, 8.8], [-2.17, 2.11, 9.04], [-0.03, 2.08, 8.92], [-0.03, 8.53, 10.85], [2.08, 8.51, 10.93], [-2.11, 2.13, 11.11], [-0.02, 10.64, 12.69], [0.07, 8.51, 12.92], [-2.06, 4.29, 13.01], [-2.11, 2.04, 14.97], [-4.19, 2.11, 14.72], [0.04, 4.26, 15.06], [2.18, 8.51, 17.04], [-2.04, 2.15, 17.1], [0.19, 2.05, 16.82], [-4.74, 7.98, 29.09], [-2.62, 6.92, 28.09], [-3.15, 8.51, 26.1], [-4.21, 6.38, 25.07], [-2.62, 6.91, 23.11], [-4.74, 7.97, 22.08], [-5.23, 9.6, 20.12], [-6.35, 7.44, 19.12], [-6.87, 3.72, 29.09], [-4.74, 2.66, 28.09], [-5.28, 4.25, 26.1], [-2.08, 10.64, 25.07], [-4.74, 2.65, 23.1], [-6.87, 3.72, 22.09], [-7.39, 5.35, 20.14], [-4.19, 11.8, 19.14], [0.58, 2.66, 29.09], [-5.81, 5.85, 28.09], [-6.34, 7.44, 26.1], [-7.4, 5.32, 25.07], [-5.81, 5.85, 23.1], [0.58, 2.66, 22.11], [0.04, 4.25, 20.14], [-1.08, 2.15, 19.15], [-0.49, 5.85, 29.09], [1.64, 4.79, 28.09], [1.11, 6.38, 26.1], [0.04, 4.25, 25.07], [1.65, 4.78, 23.11], [-0.48, 5.84, 22.11], [-1.03, 7.41, 20.14], [-2.07, 5.32, 19.12], [2.7, 6.91, 29.09], [-3.68, 10.11, 28.09], [-4.21, 11.7, 26.1], [-5.27, 9.57, 25.07], [-3.68, 10.1, 23.1], [2.71, 6.91, 22.09], [2.17, 8.51, 20.1], [1.16, 6.35, 19.15], [-2.61, 1.59, 29.09], [-0.49, 0.53, 28.09], [-1.02, 2.12, 26.1], [2.17, 8.51, 25.07], [-0.48, 0.52, 23.11], [-2.61, 1.59, 22.09], [-3.19, 3.16, 20.12], [0.02, 9.46, 19.14], [-3.68, 4.79, 29.09], [-1.55, 3.73, 28.09], [-2.08, 5.32, 26.1], [-3.15, 3.19, 25.07], [-1.56, 3.72, 23.11], [-3.68, 4.79, 22.08], [-4.21, 6.38, 20.08], [-5.25, 4.24, 19.13], [-1.55, 9.04, 29.09], [0.58, 7.98, 28.09], [0.04, 9.57, 26.1], [-1.02, 7.44, 25.07], [0.57, 7.98, 23.11], [-1.55, 9.04, 22.09], [-2.09, 10.63, 20.09], [-3.18, 8.51, 19.13]], "relaxed_positions_A": [[-2.15, 6.51, 7.05], [-4.28, 6.31, 6.75], [-0.01, 8.48, 7.09], [-2.15, 4.26, 8.8], [-2.17, 6.36, 9.04], [-0.03, 6.33, 8.92], [-4.29, 4.28, 10.85], [-2.18, 4.26, 10.93], [-2.11, 6.39, 11.11], [-4.26, 6.38, 12.77], [-4.26, 4.26, 12.95], [-2.11, 8.5, 13.04], [-2.13, 6.37, 15.0], [-4.25, 6.38, 14.94], [0.02, 8.52, 15.07], [-2.11, 4.19, 16.78], [-2.15, 6.41, 17.23], [-0.17, 6.43, 16.89], [-2.15, 10.77, 7.05], [-4.28, 10.56, 6.75], [-4.27, 4.22, 7.09], [-2.15, 8.52, 8.8], [-2.17, 10.62, 9.04], [-0.03, 10.59, 8.92], [-4.29, 8.53, 10.85], [-2.18, 8.51, 10.93], [-2.11, 10.64, 11.11], [-4.27, 10.64, 12.71], [-4.26, 8.5, 12.95], [-6.4, 4.26, 13.03], [-2.13, 10.64, 14.75], [-4.27, 10.64, 14.74], [-4.24, 4.27, 15.06], [-2.1, 8.6, 16.79], [-2.12, 10.64, 16.81], [-4.25, 2.13, 16.84], [-6.41, 6.51, 7.05], [-0.03, 2.05, 6.75], [-4.27, 8.48, 7.09], [-6.41, 4.26, 8.8], [-6.42, 6.36, 9.04], [-4.28, 6.33, 8.92], [-0.03, 0.02, 10.85], [-6.43, 4.26, 10.93], [-6.37, 6.39, 11.11], [-0.04, 2.13, 12.75], [-8.52, 4.26, 12.95], [-6.38, 8.53, 13.05], [-6.38, 6.4, 15.0], [-0.01, 2.12, 14.81], [-4.26, 8.5, 15.06], [-6.39, 4.17, 16.79], [-6.35, 6.37, 17.21], [-4.25, 6.38, 17.02], [2.1, 6.51, 7.05], [-0.03, 6.31, 6.75], [-4.27, 12.73, 7.09], [2.1, 4.26, 8.8], [2.09, 6.36, 9.04], [-4.28, 10.59, 8.92], [-0.03, 4.28, 10.85], [2.08, 4.26, 10.93], [2.14, 6.39, 11.11], [0.03, 6.38, 12.75], [-0.0, 4.26, 12.95], [2.12, 8.5, 13.03], [2.16, 6.43, 14.88], [0.01, 6.39, 14.82], [4.25, 8.51, 15.07], [2.12, 4.33, 16.78], [2.08, 6.35, 17.05], [-4.23, 10.64, 16.84], [-2.15, 2.26, 7.05], [-0.03, 10.56, 6.75], [-0.01, 4.22, 7.09], [2.1, 8.52, 8.8], [-2.17, 2.11, 9.04], [-0.03, 2.08, 8.92], [-0.03, 8.53, 10.85], [2.08, 8.51, 10.93], [-2.11, 2.13, 11.11], [0.0, 10.64, 12.71], [0.0, 8.5, 12.95], [-2.13, 4.24, 13.05], [-2.16, 2.08, 14.9], [-4.24, 2.13, 14.74], [0.01, 4.26, 15.09], [2.14, 8.51, 17.23], [-2.07, 2.17, 17.05], [0.18, 2.09, 16.89], [-4.77, 7.97, 29.22], [-2.65, 6.91, 28.23], [-3.18, 8.5, 26.23], [-4.24, 6.38, 25.2], [-2.65, 6.9, 23.21], [-4.77, 7.98, 22.19], [-5.27, 9.6, 20.21], [-6.36, 7.44, 19.18], [-6.9, 3.72, 29.22], [-4.77, 2.66, 28.23], [-5.31, 4.25, 26.23], [-2.11, 10.63, 25.2], [-4.78, 2.65, 23.22], [-6.9, 3.72, 22.18], [-7.42, 5.36, 20.19], [-4.2, 11.8, 19.23], [0.55, 2.65, 29.22], [-5.84, 5.85, 28.23], [-6.37, 7.44, 26.23], [-7.43, 5.31, 25.2], [-5.84, 5.85, 23.21], [0.55, 2.66, 22.19], [0.01, 4.25, 20.18], [-1.14, 2.13, 19.17], [-0.52, 5.84, 29.22], [1.61, 4.78, 28.23], [1.08, 6.38, 26.23], [0.01, 4.25, 25.2], [1.61, 4.79, 23.22], [-0.52, 5.83, 22.19], [-1.07, 7.39, 20.2], [-2.13, 5.32, 19.18], [2.67, 6.91, 29.22], [-3.71, 10.1, 28.23], [-4.24, 11.69, 26.23], [-5.31, 9.57, 25.2], [-3.71, 10.1, 23.22], [2.68, 6.91, 22.2], [2.14, 8.5, 20.19], [1.16, 6.37, 19.16], [-2.65, 1.59, 29.22], [-0.52, 0.53, 28.23], [-1.05, 2.12, 26.23], [2.14, 8.5, 25.2], [-0.52, 0.53, 23.21], [-2.65, 1.58, 22.2], [-3.22, 3.15, 20.21], [-0.03, 9.46, 19.22], [-3.71, 4.78, 29.22], [-1.58, 3.72, 28.23], [-2.12, 5.31, 26.23], [-3.18, 3.18, 25.2], [-1.59, 3.71, 23.22], [-3.72, 4.78, 22.19], [-4.24, 6.37, 20.19], [-5.25, 4.23, 19.18], [-1.58, 9.04, 29.22], [0.54, 7.98, 28.23], [0.01, 9.57, 26.23], [-1.05, 7.44, 25.2], [0.54, 7.97, 23.21], [-1.58, 9.03, 22.18], [-2.12, 10.63, 20.18], [-3.23, 8.51, 19.18]], "largest_force_eV_per_A": 0.061}, "notes_on_the_results": {"warnings": ["Alone, the slab of NbAs has rearranged, moving an atom of Nb by 2.1 Å. Its bare levels are that slab's, and the work is measured against it.", "The new slab is one more start, and not a search of the face's reconstructions, and the second joined cell is one more placing. A lower joined cell would have a higher work, and could have another line-up and dipole. The comparison with measurements had each search's own bare slabs and joined cell, so it doesn't test a work that is found this way."]}, "run_times": ["structure search with the learned potential PET-MAD and D3 (154 atoms): 252 s on 16 vCPUs (AMD EPYC).", "r²SCAN+rVV10 relaxation of a slab in our DFT code, 3 runs (64 to 154 atoms): 98 to 822 s each on 16 vCPUs (AMD EPYC, Intel Xeon).", "r²SCAN+rVV10 single point of a slab in our DFT code, 3 runs (64 to 154 atoms): 107 to 395 s each on 16 vCPUs (Intel Xeon).", "r²SCAN+rVV10 single point of a slab in our DFT code, 2 runs (154 atoms): 160 to 195 s each on 32 vCPUs (AMD EPYC).", "r²SCAN+rVV10 single point of a slab in our DFT code (90 atoms): 83 s on 16 vCPUs (AMD EPYC).", "r²SCAN+rVV10 single point of a slab in our DFT code, 2 runs (64 atoms): 122 to 156 s each on 8 vCPUs (AMD EPYC, Intel Xeon).", "r²SCAN+rVV10 relaxation of a slab in our DFT code (64 atoms): 154 s on 8 vCPUs (AMD EPYC).", "search of a film's placings with the learned potential PET-MAD and D3 (154 atoms): 60 s on 16 vCPUs (AMD EPYC).", "r²SCAN+rVV10 relaxation of a slab in our DFT code (154 atoms): 1,345 s on 16 vCPUs (Intel Xeon)."]}